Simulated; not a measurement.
{"formula": "TlBr", "space_group": "Pm-3m", "property": "the optical frequencies, with the atoms that move in each", "method": {"name": "lattice dynamics at Γ, starting from the crystal as relaxed in vdW-DF2", "program": "VASP 6.6.1", "run_in": "vdW-DF2", "as_run": ["VASP calculated the vibrations at Γ from displacements in vdW-DF2, for the relaxed crystal."], "in_general": "The harmonic frequencies at the zone centre of the primitive cell are calculated in the ground state's own method and magnetic order, for a metal or an insulator. They leave out the longitudinal shift, anharmonicity and the rest of the zone, so they can't show that a crystal is stable. Against 15 or more crystals' measurements, r²SCAN's and HSE06's highest frequency was typically 2 or 3% off, more if soft. Our DFT code gives the force constants, or VASP the forces on displaced atoms, from which our own scripts take them. The scripts impose the crystal's symmetry and the acoustic sum rule, and find the modes."}, "notes": ["VASP calculated the vibrations at Γ from displacements in vdW-DF2, for the relaxed crystal."], "values": {"lowest_optical_vibration_at_Γ_in_cm⁻¹": 31, "highest_vibration_at_Γ_without_the_longitudinal_shift_in_cm⁻¹": 31}, "structure": {"cell": {"a": 4.153}, "sites": [["Tl", "1a", 0, 0, 0], ["Br", "1b", 0.5, 0.5, 0.5]], "relaxed_in": "vdW-DF2", "starting_structure": "a measured one from the Crystallography Open Database"}, "notes_on_the_results": {"notes": ["Optical vibrations at Γ in cm⁻¹: 31 (×3). Its kinetic energy is 72% Br and 28% Tl. In a polar crystal these are the transverse frequencies.", "Each element's frequency in cm⁻¹, if one of its atoms moved in every primitive cell, all in step, with the other atoms held, as a root mean square over sites and directions: Tl 16 and Br 26. The root mean square of all the frequencies at Γ, with the three acoustic ones as zero, is 22 cm⁻¹."]}, "run_times": {"this_calculation": ["VASP, vdW-DF2 forces in one displaced cell for Γ phonons, 2 runs (2 atoms, 256 k-points): 22 s each on 16 vCPUs."]}}